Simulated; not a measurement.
{"formula": "YMg4Cu2", "space_group": "P4_2/mnm", "property": "relaxed structure and formation energy", "method": {"name": "r²SCAN", "program": "dft", "known_error": "On alloys and other crystals with few anions or none in our tests, it missed measured formation enthalpies by 0.05 eV per atom and volumes by 1.5% on average. Its competing phases and elements may have used any of our builds. Put on one zero, their energies agreed within 0.13 meV per atom in nine of ten, but about one magnetic run in fifty ended in another state."}, "notes": ["A learned potential took the relaxation's first steps, and DFT finished it. No distortion of lower symmetry was looked for, except any that an order of spins or orbitals brings, so the crystal may be unstable against one.", "The hull is built from a list of measured and predicted phases of these elements, in the same method. Most of those were relaxed by a learned potential and then loosely by DFT, which in a few left the potential's cell as it was.", "In our tests the cohesive energies of 22 transition metals missed by 0.4 eV per atom on average, and a compound carries its elements' errors in proportion.", "The states at the Fermi level are averaged over about 0.1 eV.", "The formation energy is relative to hcp Y (ferromagnetic in r²SCAN, unlike the real metal; the moments lower that metal by about 40 meV per Y atom), hcp Mg and fcc Cu.", "Our list of phases has no other structure of this formula, so none was compared."], "values": {"formation_energy_eV_per_atom": -0.101, "energy_above_hull_meV_per_atom": 41, "cohesive_energy_eV_per_atom": 2.78, "band_gap_eV": 0.0, "states_at_fermi_level_per_eV_per_atom": 0.55, "unenhanced_sommerfeld_coefficient_mJ_per_K2_per_mol_of_atoms": 1.3, "density_g_per_cm3": 3.67, "volume_Å3_per_atom": 20.22, "magnetic_order": "none", "dimensions_of_bonding": 3, "is_polar": false, "nearest_neighbours_Å": {"Mg–Cu": 2.7, "Y–Cu": 2.94}, "neighbours": {"Y": "4 Cu at 2.94 Å, 8 Mg at 3.46 Å and 2 Y at 3.54 Å", "Mg": "3 Cu (2 at 2.70 and 1 at 2.71 Å), 5 Mg (1 at 2.97 and 4 at 3.07 Å) and 2 Y at 3.46 Å", "Cu": "6 Mg (4 at 2.70 and 2 at 2.71 Å) and 2 Y at 2.94 Å"}, "shortest_distances_of_other_pairs_Å": {"Cu–Cu": 3.54}, "lowest_mixture_of_other_formulas": [{"formula": "Y5Mg16Cu5", "space_group": "Cmcm", "share_of_atoms": 0.634, "formation_energy_eV_per_atom": -0.143, "structure_is_from": "the Materials Project"}, {"formula": "Mg2Cu", "space_group": "Fddd", "share_of_atoms": 0.24, "formation_energy_eV_per_atom": -0.095, "structure_is_from": "the Materials Project"}, {"formula": "YMgCu4", "space_group": "F-43m", "share_of_atoms": 0.125, "formation_energy_eV_per_atom": -0.224, "structure_is_from": "the Materials Project"}], "energy_above_that_mixture_meV_per_atom": 41}, "structure": {"cell": {"a": 8.944, "c": 3.538}, "sites": [["Y", "2a", 0, 0, 0], ["Mg", "8i", 0.179, 0.5859, 0], ["Cu", "4f", 0.3142, 0.3142, 0]], "relaxed_in": "r²SCAN", "before_relaxation": {"source": "a calculated one from the Alexandria database", "space_group": "P4_2/mnm", "cell": {"a": 9.118, "c": 3.442}, "sites": [["Y", "2a", 0, 0, 0], ["Mg", "8i", 0.1824, 0.5828, 0], ["Cu", "4f", 0.3138, 0.3138, 0]]}}, "notes_on_the_results": {"notes": ["No lower state came from starting with parallel or opposed spins."]}, "run_times": {"relaxation_and_ground_state": ["The learned potential PET-MAD, first guess at the structure, which DFT may not use (14 atoms): 14 s on 4 vCPUs (AMD EPYC).", "r²SCAN single point, 8 runs (14 atoms): from 17 s (108 k-points, light settings) to 62 s (108 k-points, spin-polarised, light settings) on 4 vCPUs (Intel Xeon), summing to 4.8 min.", "r²SCAN single point, 2 runs (28 atoms, spin-polarised, light settings): 36 s (54 k-points) and 42 s (56 k-points) on 16 vCPUs (Intel Xeon).", "r²SCAN relaxation (14 atoms, 126 k-points, 4 steps): 8 s on 16 vCPUs (Intel Xeon).", "r²SCAN single point with band energies (14 atoms, 192 k-points, bands at 90 k-points): 13 s on 16 vCPUs (AMD EPYC).", "Together these used 47 vCPU-minutes."]}}